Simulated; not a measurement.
{"formula": "CoMn5S8", "space_group": "F-43m", "property": "magnetic ground state among collinear orders", "method": {"name": "r²SCAN", "program": "dft", "known_error": "On metals of V to Ni other than oxides and halides in our tests, it told rightly whether a magnet has a net moment or is an antiferromagnet in 82 of 96, made strong magnets' net moments 14% too large on average, and gave moments to 13 of 22 that have no magnetic order. Its competing phases and elements may have used any of our builds. Put on one zero, their energies agreed within 0.13 meV per atom in nine of ten, but about one magnetic run in fifty ended in another state."}, "notes": ["The moments are spins alone, and a site's is that within a sphere whose radius is about 0.4 of its atom's shortest bond.", "A label such as Mn1 counts that element's sites, in the structure's order.", "The polarisation is averaged over about 0.1 eV.", "Without a U, r²SCAN can turn an insulating sulfide or selenide with moments into a metal, as r²SCAN did GaV₄S₈ in our tests, though most such metals had no gap in HSE06 either.", "r²SCAN can give a metal moments that are too large, or that the real one lacks, and can choose the wrong order.", "r²SCAN's large moments on Mn made several metals' volumes over 5% too large in our tests."], "caution": "Some of these results are doubtful; see the notes after them.", "structure": {"cell": {"a": 10.029}, "sites": [["Co", "4a", 0, 0, 0], ["Mn", "4c", 0.25, 0.25, 0.25], ["Mn", "16e", 0.6249, 0.6249, 0.6249], ["S", "16e", 0.3841, 0.3841, 0.3841], ["S", "16e", 0.8697, 0.8697, 0.8697]], "relaxed_in": "r²SCAN", "starting_structure": "a calculated one from the Alexandria database"}, "values": {"magnetic_order": "ferrimagnetic", "kind_of_order_is_decided_in_this_method": true, "net_moment_μB_per_formula_unit": 8.0, "magnetisation_T": 0.37, "site_moments_μB": {"Co": -2.25, "Mn1": -3.92, "Mn2": 3.69, "S1": -0.05, "S2": -0.15}, "spin_polarisation_at_fermi_level_percent": 100, "whole_band_gap_of_the_insulating_spin_eV": 0.75, "list_of_orders": [{"order": "the ground state's order (spins opposed in none of the Mn2–Mn2 pairs at 3.50 Å, all of the Co–Mn2 pairs at 4.17 Å, all of the Mn1–Mn2 pairs at 4.18 Å and none of the Co–Mn1 pairs at 4.36 Å)", "energy_meV_per_magnetic_atom": -2.0}, {"order": "Co opposed to Mn (spins opposed in none of the Mn2–Mn2 pairs at 3.50 Å, all of the Co–Mn2 pairs at 4.17 Å, none of the Mn1–Mn2 pairs at 4.18 Å and all of the Co–Mn1 pairs at 4.36 Å)", "energy_meV_per_magnetic_atom": 0}, {"order": "spins opposed in half of the Mn2–Mn2 pairs at 3.50 Å, 3/4 of the Co–Mn2 pairs at 4.17 Å, 1/4 of the Mn1–Mn2 pairs at 4.18 Å and all of the Co–Mn1 pairs at 4.36 Å", "energy_meV_per_magnetic_atom": 40}]}, "ground_state": {"method": "r²SCAN", "program": "dft", "energy_above_hull_meV_per_atom": 23}, "notes_on_the_results": {"notes": ["By their coarse meshes of k-points, the list's energies can be several meV off.", "Spins are parallel out to 3.55 Å, and opposed in all of the Co–Mn2 pairs at 4.16 Å and in all of the Mn1–Mn2 pairs at 4.16 Å.", "This is the lowest state found from 12 collinear starts. The list's distances and energies, per Co or Mn atom, are from rougher runs with fewer k-points, on the structure relaxed from parallel spins. With the two compared states relaxed and with the full k-points, this state lies 14.7 meV per Co or Mn atom below the state that parallel spins led to. Some spins of a parallel start turned over by themselves, so there is no relaxed parallel state to compare with. The list leaves out further states, from +43 up.", "This order ends lower than in the list, after a relaxation that shifts atoms by up to 0.04 Å.", "It is a half-metal, with its gap in the minority spin."]}}